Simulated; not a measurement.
{"formula": "TiBr2", "space_group": "P-3m1", "property": "band gap and magnetic moments under pressure", "method": {"name": "r²SCAN+U+rVV10 (U = 1.4 eV on Ti), from cells of slightly less and more volume with the shape and atoms relaxed, at 0 K", "program": "dft", "known_error": "In our tests of r²SCAN on nine mostly stiff crystals without moments, the gap's dE/d ln V was on average 1.0 eV from the measured one and its dE/dP 7 meV per GPa, though a soft crystal's error per GPa can be many times that, and those tests say nothing of a magnet's slopes."}, "notes": ["Its molecules, chains or layers are only weakly bound to one another, so the modulus, and any slope per GPa, is rough.", "The remaining notes are on the crystal's structure and ground state.", "In our tests on five chlorides and bromides, the gap in r²SCAN with a U was up to 1.5 eV too narrow.", "r²SCAN+U+rVV10 can choose the wrong magnetic order, or give one to a crystal that really has none."], "caution": "Some of these results are doubtful; see the notes after them.", "structure": {"cell": {"a": 3.894, "c": 6.214}, "sites": [["Ti", "1a", 0, 0, 0], ["Br", "2d", "1/3", "2/3", 0.2443]], "relaxed_in": "r²SCAN+U+rVV10 (U = 1.4 eV on Ti)", "starting_structure": "a calculated one from the Materials Project"}, "values": {"gap_slope_with_pressure_meV_per_GPa": -77.6, "gap_slope_with_log_volume_eV": 1.45, "least_direct_gap_slope_with_log_volume_eV": 0.68, "log_moment_slope_with_log_volume": 0.08, "hydrostatic_bulk_modulus_GPa": 18.7}, "ground_state": {"method": "r²SCAN+U+rVV10", "program": "dft", "energy_above_hull_meV_per_atom": 0, "band_gap_eV": 2.11, "magnetic_order": "antiferromagnetic"}, "notes_on_the_results": {"notes": ["With 2% less and more volume (steps of 0.02 in ln V), and the shape and atoms relaxed, in the same magnetic order, the pressure changes by +0.41 and −0.34 GPa, which is a bulk modulus of 18.7 GPa. Each 1% of volume changes a by 0.20% and c by 0.60%.", "The r²SCAN+U+rVV10 gap changes by −30 meV when squeezed and by +28 meV when stretched, so dE/d ln V is 1.45 eV and dE/dP is −77.6 meV per GPa.", "The least direct gap changes by −14 meV when squeezed and by +13 meV when stretched, so its dE/d ln V is 0.68 eV and its dE/dP is −36.4 meV per GPa.", "The integral of the spin density's size, which is 0.67 μB per atom, changes by −0.17% when squeezed and by +0.16% when stretched, so d ln m/d ln V is 0.08.", "A slope of under 1 eV in the volume is within the method's error, so even its sign is unsure.", "The remaining notes are on the crystal's structure and ground state.", "The lowest calculated mixture of competing phases rests on the fitted energy of Ti, with which that metal's compounds are usually off by 0.1 eV for each of its atoms, and seldom by over 0.3. Alloys and other metal-rich compounds of Ti are left out in r²SCAN+U+rVV10, and one of them might lower the mixture.", "In its magnetic order, a distortion strains the crystal by up to 0.4%, which is averaged out in the structure that is given."]}, "run_times": {"this_property": ["r²SCAN+U+rVV10 relaxation in a fixed cell, 9 runs (6 atoms, 240 k-points, spin-polarised): from 9 s (1 step) to 17 s (3 steps) on 16 vCPUs (AMD EPYC), summing to 2.0 min.", "r²SCAN+U+rVV10 single point with band energies, 3 runs (6 atoms, 240 k-points, spin-polarised): from 8 s (bands at 66 k-points) to 12 s (bands at 77 k-points) on 16 vCPUs (AMD EPYC), summing to 31 s.", "Together these used 40 vCPU-minutes."]}}